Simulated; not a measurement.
{"formula": "Ba6AgIn", "space_group": "I4/mmm", "property": "relaxed structure and formation energy", "method": {"name": "r²SCAN", "program": "dft", "known_error": "On alloys and other crystals with few anions or none in our tests, it missed measured formation enthalpies by 0.05 eV per atom and volumes by 1.5% on average. Its competing phases and elements may have used any of our builds. Put on one zero, their energies agreed within 0.13 meV per atom in nine of ten, but about one magnetic run in fifty ended in another state."}, "notes": ["A learned potential took the relaxation's first steps, and DFT finished it. No distortion of lower symmetry was looked for, except any that an order of spins or orbitals brings, so the crystal may be unstable against one.", "The hull is built from a list of measured and predicted phases of these elements, in the same method. Most of those were relaxed by a learned potential and then loosely by DFT, which in a few left the potential's cell as it was.", "In our tests the cohesive energies of 22 transition metals missed by 0.4 eV per atom on average, and a compound carries its elements' errors in proportion.", "The states at the Fermi level are averaged over about 0.1 eV.", "A label such as Ba1 counts that element's sites, in the structure's order.", "The formation energy is relative to bcc Ba, fcc Ag and tetragonal In.", "Our list of phases has no other structure of this formula, so none was compared.", "r²SCAN can give a metal moments that are too large, or that the real one lacks, and can choose the wrong order."], "structure": {"cell": {"a": 6.004, "c": 22.987}, "sites": [["Ba", "4e", 0, 0, 0.254], ["Ba", "8g", 0, 0.5, 0.0855], ["Ag", "2a", 0, 0, 0], ["In", "2b", 0, 0, 0.5]], "relaxed_in": "r²SCAN", "before_relaxation": {"source": "a calculated one from the Alexandria database", "space_group": "I4/mmm", "cell": {"a": 6.078, "c": 21.955}, "sites": [["Ba", "4e", 0, 0, 0.2549], ["Ba", "8g", 0, 0.5, 0.0888], ["Ag", "2a", 0, 0, 0], ["In", "2b", 0, 0, 0.5]]}}, "values": {"formation_energy_eV_per_atom": -0.225, "energy_above_hull_meV_per_atom": 20, "cohesive_energy_eV_per_atom": 2.41, "band_gap_eV": 0.0, "states_at_fermi_level_per_eV_per_atom": 0.41, "unenhanced_sommerfeld_coefficient_mJ_per_K2_per_mol_of_atoms": 0.98, "density_g_per_cm3": 4.19, "volume_Å3_per_atom": 51.8, "magnetic_order": "antiferromagnetic", "kind_of_order_is_decided_in_this_method": true, "net_moment_μB_per_formula_unit": 0.0, "dimensions_of_bonding": 3, "is_polar": false, "nearest_neighbours_Å": {"Ba–Ag": 3.59, "Ba–In": 3.59, "Ba–Ba": 3.93}, "neighbours": {"Ba1": "12 Ba (4 at 4.25, 4 at 4.76 and 4 at 4.90 Å) [distorted cuboctahedron]", "Ba2": "2 Ag at 3.59 Å, 2 In at 3.59 Å and 9 Ba (5 at 3.93 to 4.25 and 4 at 4.76 to 4.90 Å)", "Ag": "8 Ba at 3.59 Å [cube]", "In": "8 Ba at 3.59 Å [cube]"}, "lowest_mixture_of_other_formulas": [{"formula": "Ba3In", "space_group": "P6_3/m", "share_of_atoms": 0.5, "formation_energy_eV_per_atom": -0.356, "structure_is_from": "OQMD"}, {"formula": "BaAg", "space_group": "Pnma", "share_of_atoms": 0.25, "formation_energy_eV_per_atom": -0.267, "structure_is_from": "the Materials Project"}, {"formula": "Ba", "share_of_atoms": 0.25}], "energy_above_that_mixture_meV_per_atom": 20}, "notes_on_the_results": {"notes": ["The relaxed crystal is itself among the listed phases, one from Alexandria."]}, "run_times": {"relaxation_and_ground_state": ["The learned potential PET-MAD, first guess at the structure, which DFT may not use (8 atoms): 13 s on 4 vCPUs (AMD EPYC).", "r²SCAN single point, 4 runs: from 10 s (8 atoms, 72 k-points, light settings) to 74 s (16 atoms, 36 k-points, spin-polarised, light settings) on 4 vCPUs (AMD EPYC), summing to 2.4 min.", "r²SCAN single point, 2 runs (16 atoms, 36 k-points, spin-polarised, light settings): 36 to 81 s each on 16 vCPUs (AMD EPYC).", "r²SCAN relaxation, 4 runs (spin-polarised): from 25 s (8 atoms, 100 k-points, 6 steps) to 36 s (16 atoms, 50 k-points, 5 steps) on 16 vCPUs (AMD EPYC), summing to 2.1 min.", "r²SCAN single point with band energies (16 atoms, 128 k-points, bands at 40 k-points, spin-polarised): 54 s on 16 vCPUs (AMD EPYC).", "Together these used 90 vCPU-minutes."]}}